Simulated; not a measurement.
{"formula": "V3FeN", "space_group": "Cmcm", "property": "plasma frequency and Fermi velocity", "method": {"name": "r²SCAN", "program": "The DFT code and BoltzTraP2 26.3.1", "known_error": "In our tests on 28 metals, its plasma frequencies missed the measured ones by 13% in the median and were mostly too high, most of all in the magnets Fe and FeSn, at 1.7 and 2.6 times the measured."}, "notes": ["BoltzTraP2 interpolated the bands from 420 irreducible k-points. The sums over the Fermi surface are at 300 K, without spin–orbit coupling. The plasma frequency is Drude's, unscreened. All electrons are taken to have one mean free path λ, which isn't calculated. Correlations that make electrons heavier are left out.", "These are the figures of the magnetic order that is given, and can change much with that order.", "The remaining notes are on the crystal's structure and ground state.", "r²SCAN can give a metal moments that are too large, or that the real one lacks, and can choose the wrong order."], "values": {"plasma_frequency_eV": 2.22, "rms_fermi_velocity_1e5_m_per_s": 1.69, "resistivity_times_mean_free_path_1e-16_ohm_m2": 18.3, "lowest_plasma_frequency_eV": 2.09, "highest_plasma_frequency_eV": 2.29, "resistivity_times_mean_free_path_along_best_axis_1e-16_ohm_m2": 16.9, "resistivity_times_mean_free_path_along_worst_axis_1e-16_ohm_m2": 21.7}, "structure": {"cell": {"a": 2.876, "b": 10.055, "c": 7.735}, "sites": [["V", "4c", 0, 0.0487, 0.25], ["V", "8f", 0, 0.3678, 0.0487], ["Fe", "4c", 0, 0.7412, 0.25], ["N", "4a", 0, 0, 0]], "relaxed_in": "r²SCAN", "starting_structure": "a calculated one from the Alexandria database"}, "ground_state": {"method": "r²SCAN", "program": "dft", "energy_above_hull_meV_per_atom": 127, "magnetic_order": "antiferromagnetic"}, "notes_on_the_results": {"notes": ["The plasma frequency is 2.29 eV along c, 2.28 along a and 2.09 along b, with a root mean square of 2.22. On their own k-mesh, these sums have 0.74 states per eV and atom at the Fermi level.", "The resistivity times λ is 16.9 × 10⁻¹⁶ Ω m² along c, 17.1 along a and 21.7 along b, with a harmonic mean of 18.3."]}, "run_times": {"this_property": ["r²SCAN single point with band energies, 5 runs (20 atoms, 400 k-points, spin-polarised): from 28 s (bands at 180 k-points) to 2.6 min (bands at 320 k-points) on 16 vCPUs, summing to 5.3 min.", "BoltzTraP2, band interpolation and Boltzmann transport, 3 runs (20 atoms, 26 bands): from 5 s (75 irreducible k-points) to 6 s (420 irreducible k-points) on 4 vCPUs (Intel Xeon), summing to 16 s.", "Together these used 86 vCPU-minutes."]}}